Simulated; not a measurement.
{"formula": "ZnIn2Se2S2", "space_group": "C2", "property": "shifts of the vibrations at Γ with pressure", "method": {"name": "harmonic modes at Γ, from force constants by displacements in r²SCAN+rVV10, in cells with 2% less and more volume, with the shape and atoms relaxed", "program": "The DFT code, with our own scripts for the modes and their slopes", "known_error": "In our tests on 14 insulators without moments, half of 62 measured slopes, all under 10 cm⁻¹ per GPa, were met within 0.4, and nine in ten within 1.1."}, "notes": ["A Grüneisen parameter is −d ln ν/d ln V, and a slope is that times the frequency over the bulk modulus, both at zero pressure and 0 K.", "In our tests, two codes' Grüneisen parameters differed by up to 0.15 for lines above 170 cm⁻¹, and mostly by up to 0.4 for those from 90 to 150, and none under 90 was compared. For a line near 90 cm⁻¹ that pressure softens fast, they were −5.9 and −4.4.", "Polar modes are taken at their transverse frequencies.", "The cell's angles change too, so the axes' changes needn't add up to the volume's.", "The remaining notes are on the crystal's structure and ground state.", "The gap in r²SCAN+rVV10 is typically 20 to 30% too narrow, by our tests."], "structure": {"cell": {"a": 7.849, "b": 11.291, "c": 5.585, "beta": 134.44}, "sites": [["Zn", "2a", 0, 0, 0], ["In", "2a", 0, 0.503, 0], ["In", "2b", 0, 0.7586, 0.5], ["Se", "4c", 0.2104, 0.1372, 0.477], ["S", "4c", 0.2469, 0.3772, 0.9741]], "relaxed_in": "r²SCAN+rVV10", "starting_structure": "a calculated one from the Open Quantum Materials Database"}, "values": {"highest_mode_slope_cm-1_per_GPa": 6.6, "highest_mode_gruneisen_parameter": 0.84, "least_gruneisen_parameter_of_modes_from_50_cm-1": -0.2, "modes": [{"frequency_cm-1": 72, "symmetry": "B", "allowed_in": "Raman and infrared", "gruneisen_parameter": -0.1, "slope_cm-1_per_GPa": -0.3, "kinetic_energy_and_motion": "In 50%, Se 27%"}, {"frequency_cm-1": 78, "symmetry": "B", "allowed_in": "Raman and infrared", "gruneisen_parameter": -0.2, "slope_cm-1_per_GPa": -0.4, "kinetic_energy_and_motion": "In 68%"}, {"frequency_cm-1": 82, "symmetry": "A", "allowed_in": "Raman and infrared", "gruneisen_parameter": 0.4, "slope_cm-1_per_GPa": 0.8, "kinetic_energy_and_motion": "In 38%, Zn 35%, Se 22%"}, {"frequency_cm-1": 88, "symmetry": "B", "allowed_in": "Raman and infrared", "gruneisen_parameter": 0.2, "slope_cm-1_per_GPa": 0.4, "kinetic_energy_and_motion": "Se 47%, In 29%, Zn 24%"}, {"frequency_cm-1": 108, "symmetry": "B", "allowed_in": "Raman and infrared", "gruneisen_parameter": 0.3, "slope_cm-1_per_GPa": 0.9, "kinetic_energy_and_motion": "Zn 42%, S 30%, In 27%"}, {"frequency_cm-1": 110, "symmetry": "A", "allowed_in": "Raman and infrared", "gruneisen_parameter": 0.3, "slope_cm-1_per_GPa": 0.7, "kinetic_energy_and_motion": "In 53%, Se 42%"}, {"frequency_cm-1": 169, "symmetry": "A", "allowed_in": "Raman and infrared", "gruneisen_parameter": 1.3, "slope_cm-1_per_GPa": 5.4, "kinetic_energy_and_motion": "Se 44%, S 32%"}, {"frequency_cm-1": 185, "symmetry": "B", "allowed_in": "Raman and infrared", "gruneisen_parameter": 1.19, "slope_cm-1_per_GPa": 5.5, "kinetic_energy_and_motion": "Zn 56%, Se 39%; stretches Zn–Se"}, {"frequency_cm-1": 202, "symmetry": "A", "allowed_in": "Raman and infrared", "gruneisen_parameter": 0.99, "slope_cm-1_per_GPa": 5.0, "kinetic_energy_and_motion": "Se 79%; stretches Zn–Se"}, {"frequency_cm-1": 205, "symmetry": "B", "allowed_in": "Raman and infrared", "gruneisen_parameter": 0.82, "slope_cm-1_per_GPa": 4.2, "kinetic_energy_and_motion": "Se 52%, In 46%"}, {"frequency_cm-1": 208, "symmetry": "A", "allowed_in": "Raman and infrared", "gruneisen_parameter": 0.69, "slope_cm-1_per_GPa": 3.6, "kinetic_energy_and_motion": "Se 75%, In 17%"}, {"frequency_cm-1": 218, "symmetry": "B", "allowed_in": "Raman and infrared", "gruneisen_parameter": 0.86, "slope_cm-1_per_GPa": 4.7, "kinetic_energy_and_motion": "Se 56%, In 42%"}, {"frequency_cm-1": 240, "symmetry": "B", "allowed_in": "Raman and infrared", "gruneisen_parameter": 1.16, "slope_cm-1_per_GPa": 7.0, "kinetic_energy_and_motion": "S 56%, Zn 24%, In 17%"}, {"frequency_cm-1": 241, "symmetry": "A", "allowed_in": "Raman and infrared", "gruneisen_parameter": 1.04, "slope_cm-1_per_GPa": 6.2, "kinetic_energy_and_motion": "S 56%, Zn 19%, In 18%"}, {"frequency_cm-1": 287, "symmetry": "B", "allowed_in": "Raman and infrared", "gruneisen_parameter": 0.87, "slope_cm-1_per_GPa": 6.3, "kinetic_energy_and_motion": "S 78%; stretches Zn–S"}, {"frequency_cm-1": 302, "symmetry": "A", "allowed_in": "Raman and infrared", "gruneisen_parameter": 0.53, "slope_cm-1_per_GPa": 4.0, "kinetic_energy_and_motion": "S 92%"}, {"frequency_cm-1": 307, "symmetry": "B", "allowed_in": "Raman and infrared", "gruneisen_parameter": 0.6, "slope_cm-1_per_GPa": 4.7, "kinetic_energy_and_motion": "S 85%"}, {"frequency_cm-1": 316, "symmetry": "A", "allowed_in": "Raman and infrared", "gruneisen_parameter": 0.84, "slope_cm-1_per_GPa": 6.6, "kinetic_energy_and_motion": "S 92%"}], "bulk_modulus_GPa": 40, "percent_change_of_axes_for_1_percent_of_volume": {"a": 0.26, "b": 0.36, "c": 0.34}}, "ground_state": {"method": "r²SCAN+rVV10", "program": "dft", "energy_above_hull_meV_per_atom": 20, "magnetic_order": "none"}, "notes_on_the_results": {"notes": ["A separate calculation of its harmonic spectrum, by frozen waves, found no imaginary mode at its own wavevectors."]}, "run_times": {"this_property": ["r²SCAN+rVV10 relaxation in a fixed cell, 9 runs (7 atoms, 224 k-points): from 7 s (1 step) to 38 s (6 steps) on 16 vCPUs (AMD EPYC), summing to 2.8 min.", "r²SCAN+rVV10 finite-difference Γ-point phonons with their ground state, 3 runs (7 atoms, 90 k-points): 35 to 78 s each on 16 vCPUs, summing to 3.1 min.", "Together these used 95 vCPU-minutes."]}}